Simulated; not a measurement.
{"formula": "Cu2NiCr3Se8", "space_group": "R-3m", "property": "Bader charges", "method": {"name": "r²SCAN, with Bader's analysis of the density", "program": "our DFT code", "known_error": "In our tests on over 100 crystals, our DFT code's and VASP's mean charges of an element differed by 0.01 e in the median, and by about 0.3 e at most, in perchlorates, where our DFT code's match a calculation with all the electrons."}, "notes": ["Sites are numbered by element in the order of the structure's list, and are given only where an element's atoms differ by 0.05 e or more.", "A Bader charge is not an oxidation state: in a salt it's usually smaller, and in an alloy it also counts how the atoms share the space.", "Our own script averages the atoms' charges, and gives any maximum of the density on a bond between two like atoms of a non-metal or metalloid to those atoms.", "Electrons between the atoms, as in an electride, count as an atom's unless the density has a maximum there.", "The remaining notes are on the crystal's structure and ground state.", "Without a U, r²SCAN can turn an insulating sulfide or selenide with moments into a metal, as r²SCAN did GaV₄S₈ in our tests, though most such metals had no gap in HSE06 either.", "r²SCAN can give a metal moments that are too large, or that the real one lacks, and can choose the wrong order."], "caution": "The crystal's structure or ground state is in some doubt; see the notes after the results.", "values": {"mean_charges_e": {"Cu": 0.49, "Ni": 0.57, "Cr": 1.24, "Se": -0.66}, "charges_of_unlike_sites_e": {"Se1": -0.76, "Se2": -0.62}, "mean_basin_volumes_Å3": {"Cu": 14.9, "Ni": 11.0, "Cr": 10.4, "Se": 25.2}}, "structure": {"cell": {"a": 7.251, "c": 18.037}, "sites": [["Cu", "6c", 0, 0, 0.3732], ["Ni", "3a", 0, 0, 0], ["Cr", "9d", 0.5, 0, 0.5], ["Se", "6c", 0, 0, 0.2422], ["Se", "18h", 0.1545, 0.8455, 0.0836]], "relaxed_in": "r²SCAN", "starting_structure": "a calculated one from the Materials Project"}, "ground_state": {"method": "r²SCAN", "program": "our DFT code", "energy_above_hull_meV_per_atom": 13, "magnetic_order": "antiferromagnetic", "kind_of_order_is_decided_in_this_method": false}, "notes_on_the_results": {"notes": ["The remaining notes are on the crystal's structure and ground state.", "The magnetic order is undecided, since the lowest states are too close to rank with confidence."]}, "run_times": {"this_property": ["Our DFT code, r²SCAN single point with Bader charges (28 atoms, 200 k-points, spin-polarised): 2.1 min on 16 vCPUs (AMD EPYC)."]}}